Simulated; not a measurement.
{"formula": "ScRhPdCu", "space_group": "Pmmm", "property": "orbital make-up of the electronic states", "method": {"name": "r²SCAN, with Löwdin's projections of the states", "program": "our DFT code", "known_error": "In our tests on 61 crystals, our DFT code and VASP agreed within 0.05 eV on a centre and 1 point on a share nine times in ten, but another choice of orbitals often changes a share by 10 to 60% of itself, and typically moves a centre by 0.1 eV, or by 0.3 for an early metal's d and 0.7 for a metal's p."}, "notes": ["Our DFT code projects the states on free atoms' orbitals, made orthogonal by Löwdin's method, and our own script averages over energy, so counts and shares are approximate.", "A shell's centre is the mean energy of the middle 80% of its filled states, over all its element's atoms, and its marks are the means around their 10% and 90% points. Its count includes its share of the bonds, so a formally empty shell has one too.", "Energies are from the Fermi level, and states are counted down to −12 eV, or −17 for Sc 3d. A shell may have gaps between its marks, so its centre is a mean and needn't be a level. Weight in a distant band can pull a mark far out, and the centre too.", "Densities of states are of both spins, and are converged to about 5%, except beside narrow peaks and in dips. Those at the Fermi level are averaged over about 0.1 eV, so beside a steep edge they take in its tail.", "The rest of the states lies in shells that aren't named, such as most elements' outer s, or in no orbital, as between the atoms. Most metals' empty p shells aren't projected on, so their neighbours' counts and shares take in part of that weight.", "The d shell of Sc is wide enough to take in part of the neighbours' states, so its weight in the filled states and at the Fermi level can be too high."], "values": {"filled_shells": {"Sc 3d": {"electrons_per_atom": 1.8, "centre_eV": -2.57, "lower_mark_eV": -4.5, "upper_mark_eV": -0.5}, "Rh 4d": {"electrons_per_atom": 8.5, "centre_eV": -2.04, "lower_mark_eV": -4.1, "upper_mark_eV": -0.5}, "Pd 4d": {"electrons_per_atom": 9.3, "centre_eV": -3.17, "lower_mark_eV": -4.5, "upper_mark_eV": -1.2}, "Cu 3d": {"electrons_per_atom": 9.7, "centre_eV": -2.46, "lower_mark_eV": -3.8, "upper_mark_eV": -1.2}}, "states_at_the_fermi_level_per_eV_per_atom": 0.46, "mean_states_per_eV_per_atom_in_ranges_from_the_fermi_level": {"−1.5 to 0 eV": 1.13, "−0.3 to 0 eV": 0.67, "0 to 0.3 eV": 0.38, "0 to 1.5 eV": 0.18}, "shares_at_the_fermi_level_percent": {"Rh 4d": 36, "Sc 3d": 18, "Pd 4d": 10, "Cu 3d": 7, "the rest": 29}, "states_at_the_fermi_level_per_eV_per_atom_of_its_element": {"Sc 3d": 0.33, "Rh 4d": 0.66, "Pd 4d": 0.19, "Cu 3d": 0.13}}, "structure": {"cell": {"a": 3.627, "b": 3.939, "c": 4.096}, "sites": [["Sc", "1a", 0, 0, 0], ["Rh", "1f", 0.5, 0.5, 0], ["Pd", "1d", 0.5, 0, 0.5], ["Cu", "1g", 0, 0.5, 0.5]], "relaxed_in": "r²SCAN", "starting_structure": "a calculated one from the Alexandria database"}, "ground_state": {"method": "r²SCAN", "program": "our DFT code", "energy_above_hull_meV_per_atom": 10, "magnetic_order": "none"}, "notes_on_the_results": {"notes": ["Within 1.5 eV of the Fermi level the density of states, per eV and atom and averaged over about 0.1 eV, is highest (1.86) at the lower end of that range. Within 1.5 eV of the Fermi level it is lowest (0.066) at +1.00 eV."]}, "run_times": {"this_property": ["Our DFT code, r²SCAN single point with density of states (4 atoms, 810 k-points, 4,896-point k-mesh for the density of states): 33 s on 4 vCPUs (AMD EPYC)."]}}